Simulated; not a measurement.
{"formula": "Na4NpS5", "space_group": "I4/m", "property": "orbital make-up of the electronic states", "method": {"name": "r²SCAN, with Löwdin's projections of the states", "program": "our DFT code", "known_error": "In our tests on 61 crystals, our DFT code and VASP agreed within 0.05 eV on a centre and 1 point on a share nine times in ten, but another choice of orbitals often changes a share by 10 to 60% of itself, and typically moves a centre by 0.1 eV, or by 0.3 for an early metal's d and 0.7 for a metal's p."}, "notes": ["Our DFT code projects the states on free atoms' orbitals, made orthogonal by Löwdin's method, and our own script averages over energy, so counts and shares are approximate.", "A shell's centre is the mean energy of the middle 80% of its filled states, over all its element's atoms, and its marks are the means around their 10% and 90% points. Its count includes its share of the bonds, so a formally empty shell has one too.", "Energies are from the valence-band top, and states are counted down to −12 eV, or −17 for Np 6d and S 3p. A shell may have gaps between its marks, so its centre is a mean and needn't be a level. Weight in a distant band can pull a mark far out, and the centre too.", "In reality the 5f states of Np are much changed by spin–orbit coupling and by correlation, which are left out, so their figures are only a rough guide.", "The shares of the highest filled and the lowest empty state are means over any states that are degenerate with them. Those within 0.3 eV can differ, since a flatter band nearby can outweigh that state.", "The rest of the states lies in shells that aren't named, such as most elements' outer s, or in no orbital, as between the atoms. Most metals' empty p shells aren't projected on, so their neighbours' counts and shares take in part of that weight.", "The d shell of Np is wide enough to take in part of the neighbours' states, so its weight in the filled states can be too high.", "The remaining notes are on the crystal's structure and ground state.", "A partly filled 5f shell has several states in r²SCAN, and a calculation can end in one that is up to 0.1 eV per atom above the lowest, with another gap and another ranking of the magnetic orders.", "The ground state's moments on neptunium are the spins alone, without the orbital moments that spin–orbit coupling brings. The real moments on neptunium, and their order, may be quite different, or they may vanish.", "r²SCAN puts the filled 5f levels of neptunium too high and the empty ones too low, so the real gap may be much wider than r²SCAN's.", "With spin–orbit coupling a gap in r²SCAN is usually too narrow, so it needn't be nearer the real one than the gap without.", "r²SCAN can choose the wrong magnetic order, or give one to a crystal that really has none."], "structure": {"cell": {"a": 8.967, "c": 5.512}, "sites": [["Na", "8h", 0.2004, 0.3989, 0], ["Np", "2a", 0, 0, 0], ["S", "2b", 0, 0, 0.5], ["S", "8h", 0.0825, 0.7329, 0]], "relaxed_in": "r²SCAN", "starting_structure": "a calculated one from the Alexandria database"}, "values": {"filled_shells": {"Np 6d": {"electrons_per_atom": 2.8, "centre_eV": null, "lower_mark_eV": null, "upper_mark_eV": -1.6}, "Np 5f": {"electrons_per_atom": 3.9, "centre_eV": -1.07, "lower_mark_eV": -1.8, "upper_mark_eV": -0.7}, "S 3p": {"electrons_per_atom": 4.7, "centre_eV": -1.49, "lower_mark_eV": -2.7, "upper_mark_eV": -0.3}}, "shares_within_0.3_eV_of_the_valence_band_top_percent": {"S 3p": 97, "Np 5f": 1, "the rest": 1}, "shares_within_0.3_eV_of_the_conduction_band_bottom_percent": {"Np 5f": 73, "S 3p": 22, "Np 6d": 1, "the rest": 4}, "shares_of_the_highest_filled_state_percent": {"S 3p": 98, "Np 5f": 1, "the rest": 1}, "shares_of_the_lowest_empty_state_percent": {"Np 5f": 72, "S 3p": 20, "Np 6d": 3, "the rest": 5}}, "ground_state": {"method": "r²SCAN", "program": "our DFT code", "energy_above_hull_meV_per_atom": 73, "magnetic_order": "antiferromagnetic"}, "notes_on_the_results": {"notes": ["Part of Np 6d lies far down, among the s bands, which pull its lower mark down to −11.4 eV, and can pull its centre too, which comes out at −4.07 eV, so neither is given as a value."]}, "run_times": {"this_property": ["Our DFT code, r²SCAN single point with density of states (20 atoms, 75 k-points, 486-point k-mesh for the density of states, spin-polarised): 92 s on 16 vCPUs (Intel Xeon)."]}}